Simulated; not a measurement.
{"material": "Pb(111) on TiSi-ended Ti₅Si₃(10−11) (Mn₅Si₃ structure)", "family": "metal films on silicides and a germanide", "design": {"metal": "Pb(111)", "substrate": "Ti5Si3(10-11):TiSi"}, "interface": "Pb(111) on TiSi-ended Ti₅Si₃(10−11) (Mn₅Si₃ structure)", "metal_structure": "fcc", "model": "A clean film on a clean face, at 0 K. It is strained to a common cell with at least six of its atoms to a layer, and never to a smaller one or a multiple of that, even where the two lattices match, so it usually meets the face at many different sites. The work of adhesion is the work to part them, or twice the metal's surface energy if that is less. The contact angle follows from it by the Young–Dupré equation.", "method": "r²SCAN+rVV10 with PAW at 450 eV, in the DFT code. The learned potential PET-MAD searched for the face's reconstruction and the film's placing, and DFT relaxed the lowest that it found, with the ceramic's lower half held and the film's outer layers rigid. There is no dipole correction. Each material's crystal and surface energy, and an insulator's band edges, were calculated once beforehand, and aren't among this design's timed runs.", "check_against_measurements": {"summary": "No measurement of wetting was found for these crystals, so the values are unchecked. On insulating oxides and halides, the same method's changes were 0.73 J/m² off, against 0.84 for predicting none.", "properties": {}}, "warnings": ["This face's ending names its highest atoms, or an ionic crystal's highest cation, which needn't make up its whole outer plane."], "caution": "Some of these results are doubtful; see the notes after them.", "work_of_adhesion_J_per_m2": 0.93, "work_to_part_J_per_m2": 1.69, "work_to_part_before_sides_relax_J_per_m2": 2.26, "work_to_part_by_PET_MAD_J_per_m2": 1.46, "given_back_as_sides_relax_J_per_m2": {"film": 0.48, "ceramic": 0.09}, "contact_angle_degrees": 0, "metal_surface_energy_J_per_m2": 0.47, "ceramic_surface_energy_mean_of_both_faces_J_per_m2": 2.6, "first_layer_above_highest_ceramic_atom_angstrom": 1.77, "first_layer_to_nearest_ceramic_atom": {"Pb–Ti": {"least_angstrom": 2.84, "mean_angstrom": 3.02, "film_atoms": 12, "film_atoms_near_the_least": 11, "near_means_within_angstrom": 0.35}, "Pb–Si": {"least_angstrom": 2.78, "mean_angstrom": 3.07, "film_atoms": 12, "film_atoms_near_the_least": 10, "near_means_within_angstrom": 0.35}}, "in_the_top_angstrom_of_a_cell_of_the_bare_face": "3 Ti and 3 Si", "area_angstrom2": 122.1, "film_principal_strains": [-0.0089, -0.0343], "angle_as_laid_between_film_shortest_in_plane_bond_and_face_shortest_repeat_degrees": 23.8, "k_mesh": [3, 2, 1], "crystals": ["Ti₅Si₃ is indexed in P63/mcm, with a = 7.432 Å, c = 5.100 Å, as DFT relaxed it. It started from the Crystallography Open Database's entry 1541130, which PET-MAD relaxed first."], "structure_relaxed_by_PET_MAD": {"cell_angstrom": [[-9.014, 0.0, 0.0], [2.886, -13.542, 0.0], [0.0, 0.0, 33.275]], "elements": ["Ti", "Ti", "Ti", "Ti", "Si", "Si", "Ti", "Ti", "Ti", "Ti", "Si", "Si", "Ti", "Ti", "Si", "Si", "Ti", "Ti", "Ti", "Ti", "Si", "Si", "Ti", "Ti", "Ti", "Ti", "Si", "Si", "Ti", "Ti", "Si", "Si", "Ti", "Ti", "Ti", "Ti", "Si", "Si", "Ti", "Ti", "Ti", "Ti", "Si", "Si", "Ti", "Ti", "Si", "Si", "Ti", "Ti", "Ti", "Ti", "Si", "Si", "Ti", "Ti", "Ti", "Ti", "Si", "Si", "Ti", "Ti", "Si", "Si", "Ti", "Ti", "Ti", "Ti", "Si", "Si", "Ti", "Ti", "Ti", "Ti", "Si", "Si", "Ti", "Ti", "Si", "Si", "Ti", "Ti", "Ti", "Ti", "Si", "Si", "Ti", "Ti", "Ti", "Ti", "Si", "Si", "Ti", "Ti", "Si", "Si", "Pb", "Pb", "Pb", "Pb", "Pb", "Pb", "Pb", "Pb", "Pb", "Pb", "Pb", "Pb", "Pb", "Pb", "Pb", "Pb", "Pb", "Pb", "Pb", "Pb", "Pb", "Pb", "Pb", "Pb", "Pb", "Pb", "Pb", "Pb", "Pb", "Pb", "Pb", "Pb", "Pb", "Pb", "Pb", "Pb", "Pb", "Pb", "Pb", "Pb", "Pb", "Pb", "Pb", "Pb", "Pb", "Pb", "Pb", "Pb"], "positions_angstrom": [[-6.715, -4.166, 5.5], [-0.765, -10.936, 5.5], [-1.882, -4.0, 5.7], [-4.946, -10.771, 5.7], [-6.914, -6.65, 5.846], [-0.964, -13.421, 5.846], [-4.332, -6.294, 5.846], [1.618, -13.065, 5.846], [0.211, -2.11, 6.399], [-2.853, -8.881, 6.399], [-1.768, -6.516, 6.165], [-4.832, -13.287, 6.165], [-5.746, -1.541, 6.44], [0.204, -8.312, 6.44], [-4.358, -3.731, 6.533], [1.591, -10.502, 6.533], [0.218, -5.199, 7.215], [-2.846, -11.97, 7.215], [-2.736, -1.807, 7.283], [-5.8, -8.578, 7.283], [-7.168, -3.311, 7.873], [-1.218, -10.082, 7.873], [-5.75, -5.519, 7.895], [0.2, -12.29, 7.895], [-2.757, -4.865, 8.243], [-5.821, -11.635, 8.243], [-0.779, -0.498, 8.226], [-3.842, -7.269, 8.226], [-7.198, -0.82, 8.548], [-1.248, -7.591, 8.548], [-4.622, -0.396, 8.6], [1.328, -7.167, 8.6], [-0.493, -2.847, 9.23], [-3.557, -9.618, 9.23], [-4.952, -2.857, 9.218], [0.998, -9.627, 9.218], [-0.78, -5.332, 9.786], [-3.844, -12.103, 9.786], [-7.212, -4.914, 9.914], [-1.262, -11.685, 9.914], [-2.68, -0.834, 10.229], [-5.743, -7.605, 10.229], [-4.628, -5.182, 10.231], [1.321, -11.953, 10.231], [-8.658, -0.161, 10.554], [-2.708, -6.932, 10.554], [-7.276, -2.386, 10.652], [-1.326, -9.157, 10.652], [-2.695, -3.864, 11.26], [-5.748, -10.641, 11.243], [-5.63, -0.528, 11.227], [0.312, -7.288, 11.231], [-1.044, -1.997, 11.816], [-4.109, -8.757, 11.806], [0.336, -4.229, 11.908], [-2.723, -11.006, 11.891], [-5.642, -3.552, 12.263], [0.303, -10.335, 12.242], [-6.757, -5.978, 12.251], [-0.799, -12.761, 12.234], [-4.166, -6.226, 12.577], [1.792, -13.029, 12.58], [-1.581, -5.839, 12.667], [-4.634, -12.625, 12.647], [-3.351, -1.526, 13.276], [-6.441, -8.313, 13.238], [-7.861, -1.561, 13.229], [-1.908, -8.327, 13.214], [-3.712, -3.972, 13.928], [2.237, -10.766, 13.878], [-1.155, -3.547, 13.934], [-4.225, -10.329, 13.877], [0.358, -6.297, 14.262], [-2.686, -13.1, 14.24], [-7.563, -3.88, 14.288], [-1.633, -10.656, 14.264], [-5.657, -5.635, 14.608], [0.285, -12.377, 14.566], [-1.148, -1.068, 14.691], [-4.21, -7.861, 14.575], [-5.608, -2.508, 15.163], [0.346, -9.358, 15.146], [-2.573, -5.955, 15.233], [-5.628, -12.728, 15.203], [-3.831, -0.685, 15.782], [-6.995, -7.522, 15.734], [-2.468, -2.817, 16.248], [-5.617, -9.674, 16.096], [-8.369, -2.167, 16.137], [-2.52, -8.979, 16.083], [-0.53, -4.565, 16.157], [-3.629, -11.324, 16.104], [-7.099, -4.929, 16.722], [-1.147, -11.654, 16.687], [-4.432, -4.394, 16.426], [1.491, -11.284, 16.503], [-6.654, -9.569, 18.998], [-3.226, -9.999, 18.751], [-0.252, -11.424, 19.408], [-6.391, -13.344, 18.243], [-3.329, -13.808, 17.409], [-0.305, -14.682, 18.828], [-6.252, -16.633, 18.824], [-2.91, -16.731, 18.766], [0.211, -18.474, 18.794], [-4.549, -19.751, 19.417], [-4.702, -7.108, 17.572], [-0.518, -7.297, 17.338], [-8.388, -7.981, 21.952], [-5.051, -8.979, 21.912], [-1.922, -10.167, 22.038], [-7.41, -11.364, 21.993], [-4.418, -12.301, 20.712], [-1.304, -13.519, 21.878], [-6.938, -14.642, 21.82], [-3.766, -15.706, 21.88], [-0.426, -16.847, 21.879], [-6.217, -18.062, 21.901], [-2.816, -19.101, 22.112], [-2.55, -6.783, 21.653], [-0.549, -6.416, 24.914], [-6.317, -7.545, 24.914], [-3.072, -8.673, 24.914], [0.173, -9.802, 24.914], [-5.596, -10.93, 24.914], [-2.351, -12.058, 24.914], [0.894, -13.187, 24.914], [-4.874, -14.316, 24.914], [-1.629, -15.444, 24.914], [1.616, -16.572, 24.914], [-4.153, -17.701, 24.914], [-0.908, -18.829, 24.914], [-6.918, -9.426, 27.774], [-3.673, -10.554, 27.774], [-0.428, -11.682, 27.774], [-6.197, -12.811, 27.774], [-2.952, -13.939, 27.774], [0.293, -15.068, 27.774], [-5.475, -16.196, 27.774], [-2.23, -17.325, 27.774], [1.015, -18.453, 27.774], [-4.754, -19.582, 27.774], [-4.395, -7.168, 27.774], [-1.15, -8.297, 27.774]]}, "structure_relaxed_by_DFT": {"cell_angstrom": [[-9.014, 0.0, 0.0], [2.886, -13.542, 0.0], [0.0, 0.0, 33.275]], "elements": ["Ti", "Ti", "Ti", "Ti", "Si", "Si", "Ti", "Ti", "Ti", "Ti", "Si", "Si", "Ti", "Ti", "Si", "Si", "Ti", "Ti", "Ti", "Ti", "Si", "Si", "Ti", "Ti", "Ti", "Ti", "Si", "Si", "Ti", "Ti", "Si", "Si", "Ti", "Ti", "Ti", "Ti", "Si", "Si", "Ti", "Ti", "Ti", "Ti", "Si", "Si", "Ti", "Ti", "Si", "Si", "Ti", "Ti", "Ti", "Ti", "Si", "Si", "Ti", "Ti", "Ti", "Ti", "Si", "Si", "Ti", "Ti", "Si", "Si", "Ti", "Ti", "Ti", "Ti", "Si", "Si", "Ti", "Ti", "Ti", "Ti", "Si", "Si", "Ti", "Ti", "Si", "Si", "Ti", "Ti", "Ti", "Ti", "Si", "Si", "Ti", "Ti", "Ti", "Ti", "Si", "Si", "Ti", "Ti", "Si", "Si", "Pb", "Pb", "Pb", "Pb", "Pb", "Pb", "Pb", "Pb", "Pb", "Pb", "Pb", "Pb", "Pb", "Pb", "Pb", "Pb", "Pb", "Pb", "Pb", "Pb", "Pb", "Pb", "Pb", "Pb", "Pb", "Pb", "Pb", "Pb", "Pb", "Pb", "Pb", "Pb", "Pb", "Pb", "Pb", "Pb", "Pb", "Pb", "Pb", "Pb", "Pb", "Pb", "Pb", "Pb", "Pb", "Pb", "Pb", "Pb"], "positions_angstrom": [[-6.715, -4.166, 5.5], [-0.765, -10.936, 5.5], [-1.882, -4.0, 5.7], [-4.946, -10.771, 5.7], [-6.914, -6.65, 5.846], [-0.964, -13.421, 5.846], [-4.332, -6.294, 5.846], [1.618, -13.065, 5.846], [0.211, -2.11, 6.399], [-2.853, -8.881, 6.399], [-1.768, -6.516, 6.165], [-4.832, -13.287, 6.165], [-5.746, -1.541, 6.44], [0.204, -8.312, 6.44], [-4.358, -3.731, 6.533], [1.591, -10.502, 6.533], [0.218, -5.199, 7.215], [-2.846, -11.97, 7.215], [-2.736, -1.807, 7.283], [-5.8, -8.578, 7.283], [-7.168, -3.311, 7.873], [-1.218, -10.082, 7.873], [-5.75, -5.519, 7.895], [0.2, -12.29, 7.895], [-2.757, -4.865, 8.243], [-5.821, -11.635, 8.243], [-0.779, -0.498, 8.226], [-3.842, -7.269, 8.226], [-7.198, -0.82, 8.548], [-1.248, -7.591, 8.548], [-4.622, -0.396, 8.6], [1.328, -7.167, 8.6], [-0.493, -2.847, 9.23], [-3.557, -9.618, 9.23], [-4.952, -2.857, 9.218], [0.998, -9.627, 9.218], [-0.78, -5.332, 9.786], [-3.844, -12.103, 9.786], [-7.212, -4.914, 9.914], [-1.262, -11.685, 9.914], [-2.68, -0.834, 10.229], [-5.743, -7.605, 10.229], [-4.628, -5.182, 10.231], [1.321, -11.953, 10.231], [-8.658, -0.161, 10.554], [-2.708, -6.932, 10.554], [-7.276, -2.386, 10.652], [-1.326, -9.157, 10.652], [-2.678, -3.873, 11.248], [-5.738, -10.644, 11.233], [-5.625, -0.527, 11.204], [0.324, -7.294, 11.201], [-1.042, -2.0, 11.821], [-4.113, -8.754, 11.826], [0.349, -4.229, 11.901], [-2.714, -11.007, 11.889], [-5.641, -3.554, 12.257], [0.301, -10.338, 12.238], [-6.74, -5.989, 12.227], [-0.786, -12.777, 12.218], [-4.143, -6.228, 12.573], [1.807, -13.033, 12.585], [-1.545, -5.858, 12.64], [-4.612, -12.644, 12.627], [-3.333, -1.544, 13.253], [-6.447, -8.324, 13.224], [-7.857, -1.569, 13.221], [-1.897, -8.339, 13.198], [-3.709, -3.979, 13.928], [2.232, -10.765, 13.891], [-1.144, -3.573, 13.913], [-4.22, -10.359, 13.855], [0.413, -6.318, 14.212], [-2.652, -13.111, 14.19], [-7.561, -3.892, 14.288], [-1.63, -10.665, 14.274], [-5.645, -5.644, 14.567], [0.289, -12.384, 14.546], [-1.162, -1.09, 14.692], [-4.22, -7.888, 14.555], [-5.592, -2.503, 15.111], [0.359, -9.331, 15.126], [-2.52, -5.979, 15.155], [-5.588, -12.739, 15.15], [-3.796, -0.703, 15.772], [-6.952, -7.525, 15.763], [-2.469, -2.862, 16.23], [-5.584, -9.698, 16.074], [-8.339, -2.199, 16.119], [-2.498, -9.003, 16.081], [-0.492, -4.602, 16.124], [-3.575, -11.36, 16.061], [-7.051, -4.951, 16.683], [-1.114, -11.69, 16.68], [-4.402, -4.438, 16.383], [1.533, -11.285, 16.454], [-6.677, -9.573, 18.886], [-3.245, -10.096, 18.697], [-0.251, -11.402, 19.367], [-6.494, -13.452, 18.113], [-3.357, -13.834, 17.309], [-0.401, -14.67, 18.717], [-6.237, -16.687, 18.75], [-2.908, -16.745, 18.673], [0.158, -18.382, 18.888], [-4.484, -19.787, 19.292], [-4.554, -7.163, 17.51], [-0.521, -7.275, 17.27], [-8.319, -7.972, 21.851], [-4.958, -9.071, 21.792], [-1.853, -10.172, 21.942], [-7.28, -11.381, 21.846], [-4.372, -12.46, 20.57], [-1.141, -13.521, 21.812], [-6.828, -14.664, 21.766], [-3.646, -15.713, 21.837], [-0.366, -16.84, 21.847], [-6.155, -18.055, 21.743], [-2.806, -19.154, 21.975], [-2.517, -6.76, 21.806], [-0.558, -6.412, 24.734], [-6.327, -7.541, 24.734], [-3.082, -8.669, 24.734], [0.163, -9.798, 24.734], [-5.605, -10.926, 24.734], [-2.36, -12.054, 24.734], [0.885, -13.183, 24.734], [-4.884, -14.312, 24.734], [-1.639, -15.44, 24.734], [1.606, -16.568, 24.734], [-4.162, -17.697, 24.734], [-0.917, -18.825, 24.734], [-6.928, -9.422, 27.594], [-3.682, -10.55, 27.594], [-0.437, -11.678, 27.594], [-6.206, -12.807, 27.594], [-2.961, -13.935, 27.594], [0.284, -15.064, 27.594], [-5.484, -16.192, 27.594], [-2.239, -17.321, 27.594], [1.006, -18.449, 27.594], [-4.763, -19.578, 27.594], [-4.404, -7.164, 27.594], [-1.159, -8.293, 27.594]]}, "work_of_adhesion_is_capped": "The calculated work to part is larger than the metal's own work of cohesion, so the work of adhesion is the latter. The work to part is the interface's, and a margin of under about 0.1 J/m² doesn't settle which would break first.", "notes_on_the_results": {"warnings": ["The first layer's atoms have moved sideways against one another by 0.7 Å in rms, so that layer has turned or rearranged under the rest of the film, and the results are for that structure. In PET-MAD this placing takes 1.46 J/m² to part, against a median of 1.46 for all 16.", "The first layer has been pulled out of shape. For 2 of its 12 Pb, the nearest atom of the film's other layers is 4.71 to 4.79 Å away, against 3.47 Å as it was laid. Parting the film just behind that layer wasn't calculated.", "In every placing that PET-MAD tried, some atom left its layer, so this interface is not abrupt."]}, "run_times": ["search of a film's placings with PET-MAD (144 atoms): 202 s on 16 vCPUs (AMD EPYC).", "r²SCAN+rVV10 relaxation of a slab, 5 runs (48 to 144 atoms): 46 to 987 s each on 16 vCPUs (AMD EPYC, Intel Xeon)."]}